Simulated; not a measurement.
{"material": "P-3m1 Co₂AlSi₂(0001) on Pm-3m TiTc(111)", "family": "joints between two conductors", "design": {"substrate": "TiTc", "film": "Co2AlSi2", "fit": 1}, "method": "One abrupt interface between two stoichiometric slabs in vacuum, at 0 K, with the film strained to the substrate. Indices are on the axes of each space group's standard setting. Each crystal was relaxed beforehand in r²SCAN+rVV10 in VASP. The learned potential PET-MAD ranked its faces and endings, and with D3 chose the arrangement, and but for magnetic metals and some other magnets set the film's thinning and inner displacements and each slab's far face, which DFT holds as they are. r²SCAN+rVV10 in our DFT code (PAW, 480 eV, dipole correction) relaxed up to 6 Å on each side of the interface, and the same atoms of each slab alone, for up to three pairs of endings. The values are those of the pair with the highest work of separation less the cost of its two cuts, which is the potential's less what the bare slabs gain in DFT.", "check_against_measurements": {"summary": "The works were compared with published values for 30 pairs. The 6 pairs of solid elements, whose values rest on estimated surface energies, were 0.27 J/m² off (root mean square), but the 24 of a metal on a carbide, nitride or boride, mostly measured as liquid drops and then raised by 28% (the median by which the solid metals' calculated surface energies exceed their liquids' measured surface tensions), were 1.3 J/m² too high on average, and their differences hardly beat predicting none (1.15 against 1.26 J/m²). The work functions of 41 faces, nearly all of elements, were 0.31 eV off, and 0.11 eV too low on average. Works between other compounds, and the distance, are unchecked. About a fifth of the library was added after this comparison: most of its magnets, ordered alloys and semimetals, every crystal of over 24 atoms, and those with Pr, Nd or a noble gas.", "properties": {"work of separation": {"bar": "missed, with an error in a change of 1.18 J/m², against a bar of 0.45 and 1.44 for predicting no change", "least_change_taken_as_resolved": "1.45 J/m²"}, "contact potential": {"bar": "missed, with an error in a change of 0.41 eV, against a bar of 0.30 and 0.82 for predicting no change", "least_change_taken_as_resolved": "0.45 eV"}}}, "warnings": ["Nothing tests how far the two crystals would react in time, or whether this interface could be grown. Other faces, endings or oxygen contents can give very different values."], "caution": "Some of these results are doubtful; see the notes after them.", "substrate": {"formula": "TiTc", "space_group": "Pm-3m", "lattice_lengths_A": [3.088, 3.088, 3.088], "face": "(111)", "cells_in_the_ending": 1, "outer_planes_before_relaxing": "Tc, Ti at 0.9 Å, Tc at 1.8 Å, Ti at 2.7 Å", "on_the_relaxed_bare_face": "each element's outermost atom lies at a depth of 0.0 Å for Tc and 0.7 Å for Ti", "bare_work_function_eV": 4.25}, "film": {"formula": "Co2AlSi2", "space_group": "P-3m1", "lattice_lengths_A": [3.884, 3.884, 4.58], "face": "(0001)", "cells_in_the_ending": 1, "outer_planes_before_relaxing": "Si, Co at 0.9 Å, Al at 1.6 Å, Co at 2.3 Å", "on_the_relaxed_bare_face": "each element's outermost atom lies at a depth of 0.0 Å for Si, 0.8 Å for Co and 1.5 Å for Al", "note": "The lattice lengths are the unstrained crystal's, and the bare levels the strained film's.", "bare_work_function_eV": 4.97}, "fit": "4 cells of Co₂AlSi₂(0001) on 3 of TiTc(111), with [2-1-10] along [1-21], in 49.6 Å² and 102 atoms; the film is strained by −2.6% and −2.6% in the plane and +1.7% along its normal", "values": {"work_of_separation_J_per_m2": 4.54, "shortest_distance_across_A": 2.4, "contact_potential_eV": 0.73}, "standard_errors": {}, "definitions": {"work_of_separation_J_per_m2": "The energy to part the interface into two relaxed slabs, with the film still strained.", "shortest_distance_across_A": "The shortest distance between an atom of the substrate and one of the film.", "contact_potential_eV": "The film's work function less the substrate's, on the bare faces that join."}, "search": ["the learned potential PET-MAD, with D3's dispersion, relaxed 32 placings of 2 pairs of endings, and has a work of separation of 5.26 J/m² for this one", "TiTc ends, before relaxing and in one cell of its face, in Tc, Ti at 0.9 Å, Tc at 1.8 Å, Ti at 2.7 Å", "Co₂AlSi₂ ends, before relaxing and in one cell of its face, in Si, Co at 0.9 Å, Al at 1.6 Å, Co at 2.3 Å"], "other_endings": ["in the same DFT with TiTc ending in Ti, Tc at 0.9 Å, Ti at 1.8 Å, Tc at 2.7 Å, which ranks 0.68 J/m² behind: contact potential +1.18 eV and work of separation 3.96 J/m², with a bare work function of 3.79 eV for TiTc and Si–Ti nearest across (its joined cell's furthest atom, of Si, moved 2.22 Å; less sure, for a rearranged joined cell and the start of a reaction or of mixing)"], "bonding": "shortest distance across 2.40 Å (Si–Tc, the film's atom first); contacts within 1.17 times their covalent radii and 0.7 Å of both atoms' shortest: Si–Tc 30.3 per nm² at 2.40–2.73 Å, Co–Ti 2.0 per nm² at 2.46 Å, Co–Tc 12.1 per nm² at 2.47–3.01 Å, Si–Ti 14.1 per nm² at 2.51–2.97 Å, Al–Ti 2.0 per nm² at 2.85 Å, Al–Tc 12.1 per nm² at 3.03–3.09 Å", "structure": {"cell_A": [[0.0, 7.564, 0.0], [-6.551, -3.782, 0.0], [0.0, 0.0, 38.4]], "symbols": "Ti Tc Ti Tc Ti Tc Ti Tc Ti Tc Ti Tc Ti Tc Ti Tc Ti Tc Ti Tc Ti Tc Ti Tc Ti Tc Ti Tc Ti Tc Ti Tc Ti Tc Ti Tc Ti Tc Ti Tc Ti Tc Si Co Al Co Si Si Co Al Co Si Si Co Al Co Si Si Co Al Co Si Si Co Al Co Si Si Co Al Co Si Si Co Al Co Si Si Co Al Co Si Si Co Al Co Si Si Co Al Co Si Si Co Al Co Si Si Co Al Co Si", "substrate_atoms": 42, "positions_from_the_learned_potential_A": [[-4.36, 2.51, 6.63], [-2.18, 1.25, 7.43], [-4.36, -0.0, 8.23], [-4.37, 2.52, 9.1], [-2.18, 1.26, 10.03], [-4.37, -0.0, 10.89], [-4.37, 2.52, 11.77], [-2.18, 1.26, 12.66], [-4.37, -0.0, 13.54], [-4.37, 2.52, 14.42], [-2.18, 1.26, 15.32], [-4.37, -0.02, 16.24], [-4.36, 2.52, 16.96], [-2.26, 1.37, 18.16], [-6.55, -1.27, 6.63], [-4.37, 5.04, 7.43], [-6.55, 3.78, 8.23], [-6.55, -1.26, 9.1], [-4.37, 5.04, 10.03], [-6.55, 3.78, 10.89], [-6.55, -1.26, 11.77], [-4.37, -2.52, 12.66], [-0.0, 0.0, 13.54], [-6.55, -1.26, 14.46], [-4.36, -2.51, 15.32], [-0.02, 0.01, 16.24], [-0.0, 2.53, 17.1], [-4.42, 4.93, 18.17], [-2.18, 6.29, 6.63], [-6.55, 1.25, 7.43], [-2.18, 3.78, 8.23], [-2.18, 6.3, 9.1], [-6.55, 1.26, 10.03], [-2.18, 3.78, 10.89], [-2.18, 6.3, 11.77], [-0.0, 5.04, 12.66], [-2.18, 3.78, 13.54], [-2.18, -1.26, 14.45], [-0.01, 5.05, 15.32], [-2.17, 3.8, 16.24], [-2.18, -1.26, 17.12], [-6.43, 1.28, 18.16], [-5.47, -3.15, 31.77], [-4.38, 2.52, 31.02], [-0.01, 6.31, 30.3], [-5.47, -3.15, 29.43], [-4.38, 2.52, 28.62], [-5.47, -3.15, 27.19], [-4.38, 2.52, 26.35], [-0.01, 6.3, 25.58], [-5.47, -3.15, 24.81], [-4.38, 2.52, 23.99], [-5.44, 4.4, 22.59], [-4.37, 2.52, 21.79], [-0.14, 6.26, 20.89], [-5.47, 4.34, 20.35], [-4.38, 2.52, 19.48], [-5.47, 0.63, 31.77], [-4.38, -1.26, 31.02], [-0.01, 2.52, 30.3], [-5.47, 0.63, 29.43], [-4.38, -1.26, 28.62], [-5.47, 0.63, 27.19], [-4.38, -1.26, 26.35], [-0.01, 2.52, 25.58], [-5.47, 0.63, 24.81], [-4.37, -1.26, 23.94], [-5.47, 0.65, 22.59], [-4.46, -1.25, 21.71], [-0.01, 2.52, 19.95], [-5.4, 0.66, 20.34], [-4.25, -0.21, 18.6], [-2.19, -1.26, 31.77], [-1.1, 4.41, 31.02], [-3.29, 4.42, 30.3], [-2.19, -1.26, 29.43], [-1.1, 4.41, 28.62], [-2.19, -1.26, 27.19], [-1.1, 4.41, 26.35], [-3.28, 4.41, 25.58], [-2.19, -1.26, 24.81], [-1.1, 4.42, 23.94], [-2.19, -1.26, 22.48], [-1.07, 4.33, 21.71], [-3.25, 4.54, 20.88], [-2.18, -1.26, 19.57], [-2.05, 4.0, 18.6], [-2.19, 2.52, 31.77], [-1.1, 0.63, 31.02], [-3.29, 0.63, 30.3], [-2.19, 2.52, 29.43], [-1.1, 0.63, 28.62], [-2.19, 2.52, 27.19], [-1.1, 0.63, 26.35], [-3.28, 0.63, 25.58], [-2.19, 2.52, 24.81], [-1.1, 0.62, 23.94], [-2.21, 2.51, 22.59], [-1.05, 0.7, 21.71], [-3.19, 0.53, 20.89], [-2.26, 2.56, 20.34], [-0.25, 0.01, 18.6]], "relaxed_positions_A": [[-4.36, 2.51, 6.63], [-2.18, 1.25, 7.43], [-4.36, -0.0, 8.23], [-4.37, 2.52, 9.1], [-2.18, 1.26, 10.03], [-4.37, -0.0, 10.89], [-4.37, 2.52, 11.77], [-2.18, 1.26, 12.66], [-4.36, -0.01, 13.53], [-4.36, 2.52, 14.42], [-2.17, 1.25, 15.31], [-4.36, -0.02, 16.23], [-4.36, 2.52, 16.94], [-2.24, 1.38, 18.16], [-6.55, -1.27, 6.63], [-4.37, 5.04, 7.43], [-6.55, 3.78, 8.23], [-6.55, -1.26, 9.1], [-4.37, 5.04, 10.03], [-6.55, 3.78, 10.89], [-6.55, -1.26, 11.77], [-4.37, -2.52, 12.66], [-0.01, 0.0, 13.53], [-6.55, -1.26, 14.46], [-4.36, -2.51, 15.31], [-0.01, 0.0, 16.23], [0.0, 2.52, 17.1], [-4.44, 4.92, 18.16], [-2.18, 6.29, 6.63], [-6.55, 1.25, 7.43], [-2.18, 3.78, 8.23], [-2.18, 6.3, 9.1], [-6.55, 1.26, 10.03], [-2.18, 3.78, 10.89], [-2.18, 6.3, 11.77], [0.0, 5.04, 12.66], [-2.18, 3.79, 13.53], [-2.18, -1.26, 14.45], [-0.01, 5.04, 15.31], [-2.17, 3.79, 16.23], [-2.18, -1.26, 17.12], [-6.41, 1.25, 18.16], [-5.46, -3.15, 31.79], [-4.37, 2.52, 31.04], [-0.0, 6.31, 30.32], [-5.46, -3.15, 29.45], [-4.37, 2.52, 28.64], [-5.46, -3.15, 27.21], [-4.37, 2.52, 26.37], [-0.0, 6.3, 25.6], [-5.46, -3.15, 24.83], [-4.37, 2.52, 23.98], [-5.44, 4.39, 22.6], [-4.37, 2.52, 21.76], [-0.14, 6.28, 20.91], [-5.45, 4.34, 20.34], [-4.37, 2.52, 19.45], [-5.46, 0.63, 31.79], [-4.37, -1.26, 31.04], [-0.0, 2.52, 30.32], [-5.46, 0.63, 29.45], [-4.37, -1.26, 28.64], [-5.46, 0.63, 27.21], [-4.37, -1.26, 26.37], [-0.0, 2.52, 25.6], [-5.46, 0.63, 24.83], [-4.36, -1.26, 23.96], [-5.46, 0.66, 22.6], [-4.48, -1.25, 21.71], [-0.0, 2.52, 19.95], [-5.41, 0.67, 20.34], [-4.22, -0.23, 18.62], [-2.19, -1.26, 31.79], [-1.09, 4.41, 31.04], [-3.28, 4.41, 30.32], [-2.19, -1.26, 29.45], [-1.09, 4.41, 28.64], [-2.19, -1.26, 27.21], [-1.09, 4.41, 26.37], [-3.28, 4.41, 25.6], [-2.19, -1.26, 24.83], [-1.1, 4.41, 23.96], [-2.18, -1.26, 22.5], [-1.05, 4.31, 21.71], [-3.23, 4.54, 20.91], [-2.18, -1.27, 19.58], [-2.06, 4.02, 18.62], [-2.19, 2.52, 31.79], [-1.09, 0.63, 31.04], [-3.28, 0.63, 30.32], [-2.19, 2.52, 29.45], [-1.09, 0.63, 28.64], [-2.19, 2.52, 27.21], [-1.09, 0.63, 26.37], [-3.28, 0.63, 25.6], [-2.19, 2.52, 24.83], [-1.09, 0.62, 23.96], [-2.21, 2.51, 22.6], [-1.03, 0.72, 21.71], [-3.19, 0.52, 20.91], [-2.25, 2.54, 20.34], [-0.27, -0.02, 18.62]], "largest_force_eV_per_A": 0.013}, "notes_on_the_results": {"warnings": ["The joined cell has rearranged, moving an atom of Si in Co₂AlSi₂ by 1.3 Å, and another search could end elsewhere.", "The crystals have begun to react or mix, and the values include that. These atoms have lost at least half of their shortest bonds to their own crystal, and are bonded to the other: 3 Si of Co₂AlSi₂ (from Co to Tc)."]}, "run_times": ["structure search with the learned potential PET-MAD and D3 (102 atoms): 161 s on 16 vCPUs (AMD EPYC).", "r²SCAN+rVV10 relaxation of a slab in our DFT code, 5 runs (42 to 102 atoms): 95 to 465 s each on 16 vCPUs (Intel Xeon).", "r²SCAN+rVV10 single point of a slab in our DFT code, 5 runs (42 to 102 atoms): 63 to 375 s each on 16 vCPUs (AMD EPYC, Intel Xeon)."]}